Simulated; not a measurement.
{"formula": "Rb3LaU2S6", "space_group": "C2/m", "property": "band gap", "method": {"name": "HSE06, without phonons or spin–orbit coupling", "program": "dft", "known_error": "We have no test on such magnets, and in our tests on four magnetic dioxides of actinides HSE06 missed the measured gap by 0.3 eV on average."}, "notes": ["The least direct gap is taken within one spin.", "HSE06 with spin–orbit coupling isn't set up here for magnets.", "Spin–orbit coupling, which is left out, splits a partly filled f shell, and may change this gap markedly.", "Coordinates of k are in the reciprocal axes of the conventional cell.", "The remaining notes are on the crystal's structure and ground state.", "A partly filled 5f shell has several states in r²SCAN, and a calculation can end in one that is up to 0.1 eV per atom above the lowest, with another gap and another ranking of the magnetic orders.", "The ground state's moments on uranium are the spins alone, without the orbital moments that spin–orbit coupling brings. The real moments on uranium, and their order, may be quite different, or they may vanish.", "r²SCAN puts the filled 5f levels of uranium too high and the empty ones too low, so the real gap may be much wider than r²SCAN's.", "r²SCAN+rVV10 can choose the wrong magnetic order, or give one to a crystal that really has none."], "structure": {"cell": {"a": 7.286, "b": 12.64, "c": 7.991, "beta": 107.79}, "sites": [["Rb", "2a", 0, 0, 0], ["Rb", "4g", 0, 0.335, 0], ["La", "2d", 0, 0.5, 0.5], ["U", "4h", 0, 0.1668, 0.5], ["S", "4i", 0.2251, 0, 0.698], ["S", "8j", 0.2365, 0.3298, 0.6994]], "relaxed_in": "r²SCAN+rVV10", "starting_structure": "a calculated one from the Alexandria database"}, "values": {"band_gap_eV": 0.63, "gap_type": "indirect", "valence_top_at": "Γ", "conduction_bottom_at": "zone-boundary point k = (0.5, 0.5, −0.5)", "least_direct_gap_eV": 0.8, "least_direct_gap_at": "zone-boundary point k = (0.5, 0.5, −0.5)", "band_gap_with_spin_orbit_eV": null}, "ground_state": {"method": "r²SCAN+rVV10", "program": "dft", "energy_above_hull_meV_per_atom": 0, "band_gap_eV": 0.06, "magnetic_order": "ferromagnetic"}, "notes_on_the_results": {"notes": ["Both edges belong to the majority spin."]}, "run_times": {"this_property": ["HSE06 single point with band energies, 3 runs (12 atoms, 3×3×3 k-mesh, bands at 8 k-points, spin-polarised): 10 to 26 min each on 16 vCPUs (Intel Xeon), summing to 59 min.", "PBEsol+U single point, 2 runs (12 atoms, 8 k-points, spin-polarised): 23 to 89 s each on 4 vCPUs (Intel Xeon).", "PBEsol+U search for the lowest filling of the orbitals (12 atoms, 8 k-points, spin-polarised, light settings): 2.5 min on 4 vCPUs (Intel Xeon).", "Together these used 16 vCPU-hours."]}}